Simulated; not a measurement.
{"material": "amorphous Si₀.₆Hf₀.₄O₁.₄₅N₀.₃₆ on monolayer WS₂", "family": "amorphous insulators on monolayer channels", "design": {"channel": "WS2", "host": "Si", "guest": "Hf", "share": 0.4, "nitrogen": 0.2}, "what": "one periodic stack of amorphous Si₀.₆Hf₀.₄O₁.₄₅N₀.₃₆ and monolayer WS₂, with two interfaces", "formula": "Hf17W12H8N16O66S24Si26", "method": "A stack is periodic, with one perfect trigonal prismatic sheet of 12 formula units between the two faces of a film of the insulator. The film was melted and quenched alone by the learned potential PET-MAD, with every mass set to 25 u, and four hydrogens on each face, which extra anions balance (two H₂O in an oxide). Restraints kept it within 21 Å, the anions apart, and each hydrogen on an anion near its face. That potential, with D3's dispersion, laid the sheet on the film and set the stack's height. Then r²SCAN+rVV10 relaxed its atoms for up to about eight steps at Γ, and r²SCAN at one other k-point lined up the sheet and the film's middle by the potentials at their atoms. The insulator's edges are medians over 6 cells of the glass alone, which PET-MAD quenched and r²SCAN relaxed. They are from PBE0 with 1/ε∞ of exact exchange, in one snapshot of PET-MAD's zero-point and 300 K vibrations. The sheet is cut from the 2H crystal, as r²SCAN+rVV10 relaxes that. Its edges are the free sheet's in HSE06, each moved as spin–orbit coupling moves r²SCAN's. The code is our DFT code, but for the crystal, the spin–orbit shifts and the glass's ε∞, which are VASP's.", "check_against_measurements": {"summary": "This method failed its check, against 20 barriers for holes by photoemission on MoS₂ and WS₂ of one or more layers. A change of insulator was 1.31 eV off (root mean square), where 0.5 was allowed and predicting no change gives 1.28. The values were 1.0 eV off, and the worst, one each of TiO₂ and ZnO, 2.5 eV. Three changes of channel on silica were 0.95 eV off, against 0.57. Six conduction edges by internal photoemission were from 0.4 eV too low to 1.4 eV too high. These figures are from before hydrogen was tethered to the anions in the melt. The channel's gap, which the barrier for electrons subtracts, is unchecked, as are the density, the permittivity and the bonds.", "properties": {}}, "caveats": ["The barriers rest on the dipoles of the film's faces, which the potential and the assumed amount of hydrogen set, and the standard errors leave that out. The potential feels no long-range field, and nothing keeps a film unpolarised. So a stack's barriers are for the film's middle, between faces whose own can differ by 2 eV. An insulator that is grown on a sheet may meet it quite differently, and its screening of the sheet's gap isn't included.", "A stack has a gap if r²SCAN gives it over 0.3 eV at its one k-point. The others are averaged in, and the mean is unsound if they are the majority.", "By our own rule, a cell is partly crystallised if its cations' strongest Bragg peak is over half a perfect crystal's. Glassy ones have 0.15 to 0.4 of it, and some lie between.", "The hybrid's gaps of these glasses can miss those of real films by about 2 eV either way. Silica's is 9.9 eV against a measured 8.9 (Afanas'ev and Stesmans, 2000).", "The quick quench leaves defects in some films, such as molecules of water, or silicon with under four anions."], "against_photoemission": "This very pair wasn't compared. In the check's SiO₂ on monolayer WS₂, the barrier for holes is 0.97 eV above one group's measured value. In the check's SiO₂ on multilayer WS₂, the insulator's conduction edge over the channel's valence edge is 0.59 eV above one group's measured value, and the barrier for holes is 0.85 eV above one group's measured value. Nitrogen moves the valence edge, and this design may miss by another amount.", "this_stack": {"electron_barrier_ev": 2.377, "hole_barrier_ev": 1.833, "r2scan_gap_at_one_k_point_ev": 2.381}, "mean_of_all_stacks": {"electron_barrier_ev": 1.906, "hole_barrier_ev": 2.307, "percent_with_a_gap": 93.75}, "partly_crystallised": false, "strongest_bragg_peak_of_the_cations": 0.187, "closest_pair_across_without_hydrogen": {"atoms": "S–O", "angstrom": 2.99}, "hydrogens_on_no_anion": 0, "oxygens_with_two_or_more_hydrogens": 0, "silicons_with_under_four_anions": 0, "quench_ps": 13.8, "structure_from_learned_potential": {"lattice_angstrom": [[10.97, 0.0, 0.0], [-5.485, 9.5, 0.0], [0.0, 0.0, 27.801]], "sites_fractional": [["W", 0.1614, 0.6672, 0.0498], ["S", 0.8281, 0.3342, 0.9939], ["S", 0.8274, 0.3336, 0.1061], ["W", 0.3279, 0.0001, 0.0497], ["S", 0.9943, 0.6665, 0.9937], ["S", 0.9949, 0.6676, 0.1061], ["W", 0.1609, 0.1681, 0.0497], ["S", 0.8273, 0.8337, 0.9938], ["S", 0.8279, 0.8342, 0.1062], ["W", 0.3275, 0.5004, 0.0501], ["S", 0.9938, 0.1676, 0.9938], ["S", 0.9939, 0.1674, 0.106], ["W", 0.4937, 0.8333, 0.0499], ["S", 0.1609, 0.5, 0.9937], ["S", 0.1606, 0.5006, 0.1063], ["W", 0.4937, 0.3333, 0.0499], ["S", 0.1612, 0.0005, 0.9936], ["S", 0.1602, 0.001, 0.105], ["W", 0.6609, 0.6682, 0.0503], ["S", 0.3281, 0.3342, 0.9937], ["S", 0.3277, 0.3335, 0.1061], ["W", 0.8272, 0.0001, 0.05], ["S", 0.4942, 0.667, 0.9939], ["S", 0.4939, 0.6673, 0.1064], ["W", 0.661, 0.1672, 0.0496], ["S", 0.3277, 0.8338, 0.9935], ["S", 0.3275, 0.8343, 0.106], ["W", 0.8288, 0.5009, 0.0502], ["S", 0.4939, 0.1668, 0.9937], ["S", 0.4951, 0.1677, 0.1055], ["W", 0.9935, 0.8329, 0.0497], ["S", 0.6617, 0.5015, 0.9949], ["S", 0.661, 0.5003, 0.106], ["W", 0.9946, 0.3342, 0.05], ["S", 0.6607, 0.0004, 0.9938], ["S", 0.6603, 0.0011, 0.1059], ["Si", 0.2961, 0.8789, 0.3802], ["N", 0.4679, 0.2847, 0.3332], ["O", 0.9518, 0.9361, 0.4193], ["O", 0.8443, 0.0973, 0.2864], ["O", 0.5787, 0.6449, 0.6443], ["O", 0.8413, 0.0964, 0.4532], ["O", 0.8658, 0.7565, 0.6106], ["Hf", 0.4164, 0.1629, 0.493], ["Hf", 0.855, 0.2174, 0.6636], ["O", 0.2172, 0.5044, 0.5691], ["Si", 0.7637, 0.9462, 0.3137], ["Hf", 0.4643, 0.7125, 0.7391], ["Si", 0.4464, 0.127, 0.3286], ["N", 0.5124, 0.6132, 0.5512], ["O", 0.859, 0.8729, 0.302], ["O", 0.3082, 0.9842, 0.769], ["N", 0.7428, 0.7031, 0.8056], ["O", 0.3791, 0.4186, 0.3807], ["N", 0.5724, 0.9517, 0.5594], ["Hf", 0.8583, 0.5776, 0.6413], ["Si", 0.8133, 0.9564, 0.4249], ["O", 0.8688, 0.3983, 0.6401], ["N", 0.8099, 0.9513, 0.5586], ["O", 0.1461, 0.0947, 0.3561], ["Si", 0.0287, 0.3199, 0.7592], ["O", 0.6951, 0.4306, 0.6917], ["O", 0.0487, 0.4465, 0.7216], ["O", 0.3316, 0.847, 0.837], ["Si", 0.7932, 0.8607, 0.7822], ["N", 0.8339, 0.69, 0.7007], ["Si", 0.4012, 0.8739, 0.5568], ["O", 0.6273, 0.3476, 0.8975], ["Si", 0.7304, 0.033, 0.5859], ["N", 0.3505, 0.6358, 0.8], ["O", 0.561, 0.1083, 0.8184], ["O", 0.3031, 0.8246, 0.6043], ["O", 0.2215, 0.0846, 0.4473], ["O", 0.6856, 0.4844, 0.3876], ["Si", 0.945, 0.2683, 0.4553], ["Si", 0.475, 0.902, 0.2966], ["O", 0.0239, 0.2807, 0.6268], ["O", 0.0098, 0.8268, 0.53], ["N", 0.4411, 0.1915, 0.5658], ["Si", 0.2797, 0.9377, 0.2426], ["N", 0.3717, 0.7379, 0.5172], ["N", 0.4863, 0.3186, 0.442], ["Si", 0.2665, 0.7764, 0.4827], ["Hf", 0.6268, 0.8137, 0.5216], ["Hf", 0.3396, 0.3218, 0.7549], ["N", 0.1922, 0.1315, 0.7223], ["O", 0.9627, 0.9882, 0.6632], ["Si", 0.5164, 0.3824, 0.3845], ["O", 0.3331, 0.9343, 0.5126], ["Hf", 0.9852, 0.942, 0.579], ["O", 0.8626, 0.342, 0.43], ["O", 0.2971, 0.2628, 0.5169], ["O", 0.6914, 0.8273, 0.4549], ["Si", 0.2559, 0.8035, 0.66], ["O", 0.4056, 0.047, 0.3818], ["N", 0.1037, 0.3308, 0.3148], ["O", 0.1384, 0.8698, 0.3786], ["N", 0.4575, 0.2228, 0.7242], ["O", 0.3976, 0.3048, 0.8194], ["O", 0.6374, 0.2596, 0.5031], ["O", 0.4835, 0.5273, 0.7376], ["O", 0.9817, 0.3255, 0.5097], ["O", 0.1104, 0.8475, 0.2499], ["N", 0.9366, 0.1649, 0.7274], ["Hf", 0.6896, 0.5612, 0.7475], ["O", 0.3197, 0.5034, 0.4792], ["O", 0.7075, 0.2066, 0.7226], ["O", 0.5987, 0.8635, 0.2952], ["O", 0.33, 0.034, 0.1953], ["O", 0.7583, 0.9611, 0.371], ["O", 0.1022, 0.6782, 0.4883], ["O", 0.0065, 0.286, 0.2208], ["O", 0.7101, 0.4316, 0.7928], ["O", 0.6832, 0.8181, 0.7336], ["Si", 0.5339, 0.5316, 0.6007], ["O", 0.3735, 0.4266, 0.2622], ["O", 0.1688, 0.1126, 0.5921], ["Si", 0.2326, 0.6828, 0.8205], ["Hf", 0.73, 0.4098, 0.4486], ["Si", 0.3453, 0.5722, 0.5323], ["O", 0.3808, 0.8688, 0.2476], ["Hf", 0.7712, 0.8032, 0.6657], ["Hf", 0.0076, 0.403, 0.5754], ["Si", 0.4242, 0.9612, 0.7962], ["O", 0.3096, 0.8045, 0.4275], ["O", 0.5188, 0.9174, 0.7629], ["Hf", 0.7452, 0.1193, 0.7808], ["O", 0.788, 0.2025, 0.5803], ["Hf", 0.0635, 0.9546, 0.2982], ["O", 0.9157, 0.2964, 0.8019], ["Si", 0.0051, 0.2148, 0.272], ["O", 0.3483, 0.8172, 0.3367], ["O", 0.6562, 0.4798, 0.5979], ["N", 0.9475, 0.5622, 0.5708], ["Si", 0.9681, 0.6616, 0.522], ["O", 0.1357, 0.5924, 0.8653], ["Si", 0.017, 0.0614, 0.7163], ["Si", 0.3037, 0.0665, 0.7199], ["O", 0.9486, 0.9418, 0.7586], ["Hf", 0.2802, 0.3308, 0.4491], ["Si", 0.1149, 0.9987, 0.4051], ["Hf", 0.5666, 0.296, 0.833], ["Hf", 0.2813, 0.3083, 0.317], ["O", 0.595, 0.1916, 0.643], ["Hf", 0.6491, 0.2916, 0.5787], ["O", 0.1314, 0.67, 0.7743], ["O", 0.3053, 0.0383, 0.292], ["Si", 0.1388, 0.6171, 0.7201], ["O", 0.7306, 0.0094, 0.6443], ["O", 0.2799, 0.9547, 0.6769], ["O", 0.0887, 0.2861, 0.4298], ["O", 0.8319, 0.5799, 0.4862], ["O", 0.5493, 0.0725, 0.3065], ["Si", 0.6063, 0.2602, 0.6952], ["Si", 0.3182, 0.2387, 0.5755], ["O", 0.7694, 0.973, 0.8123], ["O", 0.0838, 0.6796, 0.6735], ["O", 0.3842, 0.3827, 0.6077], ["O", 0.1808, 0.3506, 0.7753], ["N", 0.309, 0.7118, 0.6968], ["O", 0.1025, 0.1331, 0.2667], ["H", 0.2594, 0.0372, 0.1753], ["H", 0.9626, 0.2262, 0.1933], ["H", 0.3288, 0.4619, 0.2411], ["H", 0.068, 0.3804, 0.3362], ["H", 0.7725, 0.6895, 0.8385], ["H", 0.051, 0.5059, 0.8574], ["H", 0.3357, 0.5439, 0.8136], ["H", 0.6486, 0.4092, 0.9248]]}, "structure_after_r2scan": {"lattice_angstrom": [[10.97, 0.0, 0.0], [-5.485, 9.5, 0.0], [0.0, 0.0, 27.801]], "sites_fractional": [["W", 0.1457, 0.692, 0.0495], ["S", 0.8131, 0.3591, 0.9928], ["S", 0.8122, 0.3586, 0.1058], ["W", 0.3121, 0.0254, 0.0496], ["S", 0.9792, 0.6921, 0.9929], ["S", 0.979, 0.6922, 0.1059], ["W", 0.1456, 0.1919, 0.0493], ["S", 0.8122, 0.8588, 0.9928], ["S", 0.8122, 0.8591, 0.1059], ["W", 0.3122, 0.5254, 0.0495], ["S", 0.979, 0.1923, 0.9929], ["S", 0.9784, 0.1916, 0.1055], ["W", 0.4786, 0.8588, 0.0494], ["S", 0.1459, 0.5256, 0.993], ["S", 0.1456, 0.5254, 0.106], ["W", 0.4787, 0.3584, 0.0491], ["S", 0.1456, 0.0253, 0.9929], ["S", 0.1452, 0.0253, 0.1058], ["W", 0.6456, 0.6928, 0.0495], ["S", 0.3119, 0.3588, 0.9928], ["S", 0.3123, 0.3583, 0.1059], ["W", 0.8119, 0.0252, 0.0491], ["S", 0.4785, 0.6922, 0.993], ["S", 0.4788, 0.6923, 0.1059], ["W", 0.6458, 0.1924, 0.049], ["S", 0.312, 0.8588, 0.993], ["S", 0.3121, 0.8589, 0.106], ["W", 0.8128, 0.5255, 0.0494], ["S", 0.4778, 0.1909, 0.9929], ["S", 0.48, 0.193, 0.1053], ["W", 0.9787, 0.8587, 0.0493], ["S", 0.6459, 0.5263, 0.9933], ["S", 0.6455, 0.5254, 0.1056], ["W", 0.9792, 0.3591, 0.0494], ["S", 0.6451, 0.0251, 0.9927], ["S", 0.6456, 0.0258, 0.1057], ["Si", 0.3022, 0.8727, 0.3792], ["N", 0.4924, 0.2873, 0.3365], ["O", 0.955, 0.9275, 0.4184], ["O", 0.86, 0.0986, 0.2916], ["O", 0.5797, 0.6364, 0.6431], ["O", 0.8425, 0.0866, 0.4532], ["O", 0.8672, 0.7483, 0.611], ["Hf", 0.4217, 0.1556, 0.4938], ["Hf", 0.8488, 0.2074, 0.6632], ["O", 0.22, 0.492, 0.5686], ["Si", 0.77, 0.9414, 0.3144], ["Hf", 0.4651, 0.7043, 0.7389], ["Si", 0.4643, 0.128, 0.3324], ["N", 0.5142, 0.6018, 0.5498], ["O", 0.8593, 0.862, 0.3023], ["O", 0.3095, 0.9787, 0.7691], ["N", 0.7437, 0.6941, 0.8052], ["O", 0.382, 0.4042, 0.3796], ["N", 0.572, 0.9405, 0.5591], ["Hf", 0.8606, 0.5706, 0.6413], ["Si", 0.8152, 0.9464, 0.4251], ["O", 0.8631, 0.387, 0.6372], ["N", 0.8079, 0.9385, 0.5585], ["O", 0.1507, 0.0865, 0.3569], ["Si", 0.0259, 0.3099, 0.7588], ["O", 0.6975, 0.4218, 0.6917], ["O", 0.0445, 0.438, 0.7217], ["O", 0.3307, 0.8388, 0.8373], ["Si", 0.794, 0.852, 0.7819], ["N", 0.8328, 0.6816, 0.7004], ["Si", 0.401, 0.8634, 0.5562], ["O", 0.6285, 0.3537, 0.8975], ["Si", 0.7288, 0.0205, 0.586], ["N", 0.3493, 0.6267, 0.7992], ["O", 0.56, 0.1009, 0.8194], ["O", 0.3016, 0.8149, 0.6035], ["O", 0.2267, 0.0753, 0.4476], ["O", 0.6939, 0.4924, 0.3922], ["Si", 0.9463, 0.2593, 0.456], ["Si", 0.4862, 0.9063, 0.2947], ["O", 0.0234, 0.2757, 0.6291], ["O", 0.0159, 0.8242, 0.5312], ["N", 0.4415, 0.1801, 0.567], ["Si", 0.2974, 0.9601, 0.2435], ["N", 0.3706, 0.7263, 0.5166], ["N", 0.4938, 0.3147, 0.4436], ["Si", 0.2686, 0.7672, 0.4813], ["Hf", 0.6271, 0.8027, 0.5211], ["Hf", 0.3383, 0.3161, 0.7543], ["N", 0.1917, 0.1234, 0.7217], ["O", 0.9634, 0.9805, 0.6622], ["Si", 0.5263, 0.3847, 0.3871], ["O", 0.3379, 0.9261, 0.5108], ["Hf", 0.9856, 0.9351, 0.5803], ["O", 0.8638, 0.3344, 0.4316], ["O", 0.3024, 0.2558, 0.5166], ["O", 0.6954, 0.8155, 0.4551], ["Si", 0.2567, 0.7946, 0.6598], ["O", 0.4128, 0.0402, 0.3838], ["N", 0.14, 0.3303, 0.3113], ["O", 0.1438, 0.8638, 0.3766], ["N", 0.4566, 0.2161, 0.7228], ["O", 0.4006, 0.3027, 0.8185], ["O", 0.6407, 0.2522, 0.5049], ["O", 0.4841, 0.5198, 0.737], ["O", 0.9826, 0.3152, 0.5106], ["O", 0.1297, 0.855, 0.2505], ["N", 0.9341, 0.1553, 0.7269], ["Hf", 0.6889, 0.5516, 0.7468], ["O", 0.3209, 0.4941, 0.4779], ["O", 0.7085, 0.1996, 0.7236], ["O", 0.6081, 0.8649, 0.2923], ["O", 0.3452, 0.0715, 0.2002], ["O", 0.7558, 0.9478, 0.3716], ["O", 0.1035, 0.6752, 0.4865], ["O", 0.0159, 0.2734, 0.2223], ["O", 0.7074, 0.419, 0.7919], ["O", 0.6829, 0.8089, 0.7335], ["Si", 0.5362, 0.5222, 0.5998], ["O", 0.3722, 0.3305, 0.2484], ["O", 0.1684, 0.1075, 0.5915], ["Si", 0.2327, 0.6745, 0.8202], ["Hf", 0.7343, 0.4062, 0.4513], ["Si", 0.3466, 0.5608, 0.5313], ["O", 0.3978, 0.8896, 0.2453], ["Hf", 0.7705, 0.7961, 0.6654], ["Hf", 0.0104, 0.3955, 0.5762], ["Si", 0.4239, 0.9539, 0.7966], ["O", 0.3108, 0.7921, 0.4256], ["O", 0.5168, 0.9086, 0.7629], ["Hf", 0.7434, 0.1107, 0.7819], ["O", 0.7885, 0.19, 0.5807], ["Hf", 0.0619, 0.9343, 0.3013], ["O", 0.9149, 0.2871, 0.8021], ["Si", 0.0207, 0.2076, 0.274], ["O", 0.3564, 0.8186, 0.3339], ["O", 0.6585, 0.4709, 0.5972], ["N", 0.9629, 0.5635, 0.5725], ["Si", 0.9753, 0.659, 0.5235], ["O", 0.1345, 0.5833, 0.8646], ["Si", 0.0168, 0.0539, 0.7156], ["Si", 0.3036, 0.0591, 0.7195], ["O", 0.9483, 0.933, 0.7575], ["Hf", 0.2829, 0.3222, 0.448], ["Si", 0.1191, 0.9908, 0.4058], ["Hf", 0.5657, 0.2901, 0.8334], ["Hf", 0.294, 0.2732, 0.3139], ["O", 0.5989, 0.1793, 0.6442], ["Hf", 0.6501, 0.2807, 0.5802], ["O", 0.1339, 0.6644, 0.7736], ["O", 0.3201, 0.0519, 0.2953], ["Si", 0.1389, 0.6082, 0.72], ["O", 0.7289, 0.9963, 0.6444], ["O", 0.2809, 0.9456, 0.6769], ["O", 0.0896, 0.2763, 0.4305], ["O", 0.8339, 0.5738, 0.49], ["O", 0.5644, 0.074, 0.3088], ["Si", 0.6068, 0.2516, 0.6959], ["Si", 0.3199, 0.2302, 0.5754], ["O", 0.7703, 0.9647, 0.8118], ["O", 0.084, 0.6716, 0.6737], ["O", 0.3867, 0.3741, 0.6077], ["O", 0.1786, 0.3418, 0.7743], ["N", 0.3086, 0.7007, 0.6963], ["O", 0.1013, 0.1103, 0.2689], ["H", 0.3549, 0.1624, 0.2087], ["H", 0.9415, 0.2179, 0.2], ["H", 0.3298, 0.3614, 0.2246], ["H", 0.1244, 0.401, 0.3294], ["H", 0.7855, 0.6839, 0.8363], ["H", 0.0514, 0.4954, 0.8567], ["H", 0.3515, 0.5484, 0.8178], ["H", 0.6484, 0.4283, 0.9198]]}, "definitions": "The barrier for holes is the channel's valence edge less the insulator's, and that for electrons is the insulator's conduction edge less the channel's. By our own rule, the glass's valence edge passes over one filled level for every 20 anions, which in oxides usually puts it 0.2 to 0.7 eV under the highest, and with nitrogen can put it further. Its conduction edge passes over up to as many empty levels that are spread over fewer than ten atoms.", "run_times": ["r²SCAN and HSE06 on the channel in our DFT code, 2 runs (3 to 12 atoms): 22 to 28 s each on 16 vCPUs (AMD EPYC, Intel Xeon).", "melt, quench and vibrations of the glass with PET-MAD, 6 runs (113 atoms): 1,573 to 2,464 s each on 4 vCPUs (AMD EPYC, Intel Xeon).", "r²SCAN relaxation of the glass in our DFT code, 6 runs (113 atoms): 252 to 396 s each on 16 vCPUs (AMD EPYC).", "levels of the glass in our DFT code, once with HSE06 and twice with dielectric-dependent PBE0, 6 runs (113 atoms): 564 to 727 s each on 16 vCPUs (AMD EPYC, Intel Xeon).", "melt and quench of the film with PET-MAD, 16 runs (133 atoms): 2,089 to 2,672 s each on 4 vCPUs (AMD EPYC).", "relaxation of the sheet on the film with PET-MAD and D3, 16 runs (169 atoms): 329 to 897 s each on 4 vCPUs (AMD EPYC).", "r²SCAN+rVV10 relaxation of the stack in our DFT code, 16 runs (169 atoms): 70 to 171 s each on 16 vCPUs (AMD EPYC, Intel Xeon)."]}